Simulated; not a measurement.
{"formula": "CuAl2O4", "space_group": "Cm", "property": "phonon spectrum", "method": {"name": "harmonic phonons by finite displacements in r²SCAN", "program": "The DFT code for the forces and phonopy 4.13 for the interpolation, with our own scripts for the force constants and sums", "known_error": "In our tests on crystals that r²SCAN makes magnetic metals, the highest optical frequency at Γ, without any longitudinal shift, was typically 4% from the measured one and at worst 19% (12 crystals), but it gave a stable ferromagnet (hcp Co) a large imaginary mode in two programs."}, "notes": ["The force constants are from frozen waves at 6 distinct wavevectors, on a superlattice that is at least 11 Å across. The softest waves were calculated again with more k-points.", "The electrons are smeared by 0.15 eV, which weakens any anomaly that comes from the Fermi surface.", "The sums over the modes are given whether or not the crystal survives to each temperature, and leave out anharmonicity, thermal expansion, the electrons' part and the spins' part.", "The k-points can move a metal's low modes far: in our tests a denser mesh raised one by half in one metal, and made a large imaginary one real in another.", "The spectrum is that of this magnetic state, and weak moments that the real metal lacks could hide an instability.", "An instability that the Fermi surface causes between the calculated wavevectors could be missed, as could a weak one to a uniform strain.", "The Debye temperature is that of a Debye spectrum with the same mean frequency, and can lie far from the usual one, which rests on the sound waves.", "The dispersion's lines are in the reciprocal axes of the conventional cell, and run from Γ up to the wave that doubles the primitive cell. A point with * is interpolated, which is least sure for the lowest branches, and can make a real mode imaginary. Only the lowest and the highest modes are listed, and … stands for the rest.", "Wavevectors q are in the reciprocal axes of the conventional cell.", "The remaining notes are on the crystal's structure and ground state.", "Without a U, r²SCAN can turn an insulating oxide or halide with moments into a metal.", "r²SCAN can give a metal moments that are too large, or that the real one lacks, and can choose the wrong order."], "caution": "Some of these results are doubtful; see the notes after them.", "values": {"has_imaginary_modes": false, "highest_frequency_cm-1": 770, "optical_frequencies_at_gamma_cm-1": [74, 78, 79, 92, 123, 129, 141, 160, 163, 169, 171, 173, 179, 182, 188, 191, 195, 201, 202, 206, 221, 233, 243, 246, 249, 257, 259, 267, 269, 275, 281, 287, 295, 296, 303, 320, 322, 332, 336, 354, 357, 359, 371, 375, 381, 383, 388, 396, 397, 399, 402, 407, 407, 410, 421, 422, 426, 428, 438, 445, 451, 454, 456, 458, 464, 468, 469, 473, 478, 478, 479, 482, 486, 488, 489, 499, 506, 508, 510, 520, 520, 530, 534, 535, 542, 548, 557, 560, 560, 570, 573, 577, 582, 584, 588, 589, 590, 602, 603, 605, 612, 613, 620, 625, 628, 631, 638, 644, 647, 647, 652, 661, 664, 670, 677, 681, 686, 734, 737, 742, 758, 759, 770], "frequencies_at_zone_boundary_cm-1": {"q = (1, 0, 0)": [34, 91, 113, 120, 120, 130, 138, 138, 144, 147, 155, 160, 162, 164, 172, 180, 187, 191, 193, 204, 209, 217, 222, 233, 248, 250, 265, 276, 278, 284, 297, 303, 312, 313, 318, 322, 328, 337, 349, 357, 359, 360, 361, 367, 369, 374, 374, 383, 385, 386, 387, 392, 396, 399, 408, 412, 413, 414, 420, 424, 433, 438, 443, 447, 453, 458, 460, 464, 467, 471, 472, 472, 476, 484, 484, 485, 495, 496, 500, 501, 506, 513, 515, 518, 522, 524, 536, 537, 543, 544, 549, 558, 560, 563, 566, 569, 576, 579, 587, 588, 594, 597, 602, 607, 610, 619, 623, 626, 630, 635, 638, 642, 644, 651, 667, 670, 680, 681, 700, 715, 725, 737, 752, 753, 760, 764], "q = (1, 0, 1/2)": [35, 86, 113, 118, 122, 133, 139, 141, 142, 149, 155, 158, 161, 167, 174, 182, 184, 187, 193, 204, 212, 216, 231, 234, 238, 253, 253, 278, 281, 285, 291, 305, 313, 314, 318, 328, 332, 341, 341, 354, 354, 359, 361, 362, 368, 376, 380, 381, 382, 389, 391, 396, 400, 402, 403, 409, 411, 417, 418, 430, 431, 439, 443, 445, 449, 456, 461, 465, 465, 466, 472, 474, 478, 483, 484, 486, 495, 497, 497, 500, 503, 512, 519, 521, 525, 526, 534, 535, 546, 548, 550, 555, 558, 562, 566, 569, 574, 580, 586, 587, 595, 596, 602, 605, 608, 620, 626, 627, 633, 634, 637, 642, 642, 651, 667, 671, 680, 681, 700, 715, 725, 738, 750, 755, 759, 764], "q = (0, 0, 1/2)": [42, 44, 44, 47, 88, 100, 103, 106, 130, 136, 138, 161, 162, 171, 176, 179, 184, 186, 187, 191, 196, 202, 205, 221, 233, 243, 246, 256, 257, 262, 269, 274, 281, 283, 286, 295, 297, 322, 323, 325, 330, 331, 345, 355, 356, 359, 372, 375, 378, 380, 398, 403, 405, 405, 406, 414, 415, 421, 422, 425, 438, 440, 444, 446, 451, 456, 456, 462, 463, 471, 473, 477, 480, 481, 485, 487, 487, 488, 499, 504, 508, 512, 520, 521, 530, 534, 539, 543, 548, 557, 559, 560, 572, 573, 574, 580, 583, 586, 591, 595, 598, 603, 606, 609, 616, 620, 625, 627, 629, 642, 644, 644, 647, 650, 654, 665, 672, 680, 681, 687, 734, 736, 744, 753, 765, 767], "q = (1/2, 1/2, 1/2)": [77, 93, 105, 112, 120, 130, 141, 143, 144, 151, 155, 160, 163, 173, 173, 178, 182, 191, 202, 204, 214, 218, 230, 231, 241, 257, 260, 274, 278, 292, 295, 305, 309, 316, 324, 329, 330, 341, 345, 350, 352, 363, 364, 371, 375, 377, 379, 381, 383, 388, 394, 398, 399, 401, 407, 410, 414, 417, 426, 426, 437, 438, 443, 449, 454, 458, 460, 465, 466, 468, 470, 473, 476, 480, 484, 490, 493, 496, 498, 505, 510, 515, 519, 525, 528, 532, 541, 545, 546, 553, 557, 559, 562, 563, 567, 573, 575, 583, 587, 587, 594, 598, 603, 610, 616, 620, 623, 628, 631, 636, 639, 642, 645, 649, 652, 659, 674, 683, 697, 713, 726, 739, 748, 756, 758, 764], "q = (1/2, 1/2, 0)": [78, 92, 107, 115, 120, 124, 140, 142, 145, 150, 156, 160, 163, 171, 175, 176, 184, 192, 203, 203, 212, 217, 224, 230, 249, 257, 261, 272, 283, 293, 296, 302, 310, 315, 323, 325, 331, 340, 347, 353, 356, 359, 361, 369, 377, 378, 378, 381, 385, 386, 393, 394, 398, 404, 409, 410, 412, 418, 421, 426, 436, 442, 447, 450, 455, 456, 457, 464, 468, 469, 471, 474, 477, 479, 485, 488, 494, 498, 501, 508, 509, 512, 518, 522, 523, 535, 539, 542, 548, 552, 555, 560, 562, 563, 567, 573, 576, 584, 586, 588, 595, 600, 607, 612, 613, 619, 621, 628, 629, 636, 639, 640, 645, 650, 653, 660, 674, 683, 698, 713, 726, 740, 750, 752, 760, 764]}, "dispersion_cm-1": {"(ζ, 0, 0)": {"ζ = 0": [0, 0, 0, 74, 78, 79, 92, 123, 129, 141, 160, 163, 169, 171, 173, 179, 182, "…", 737, 742, 758, 759, 770], "ζ = 1/2*": [53, 58, 91, 104, 113, 116, 122, 132, 141, 152, 154, 162, 165, 169, 172, "…", 739, 742, 756, 758, 769], "ζ = 1": [34, 91, 113, 120, 120, 130, 138, 138, 144, 147, 155, 160, 162, 164, 172, 180, "…", 737, 752, 753, 760, 764]}, "(0, ζ, 0)": {"ζ = 0": [0, 0, 0, 74, 78, 79, 92, 123, 129, 141, 160, 163, 169, 171, 173, 179, 182, "…", 737, 742, 758, 759, 770], "ζ = 1/2*": [81, 94, 96, 117, 123, 131, 137, 142, 150, 154, 156, 162, 167, 172, 176, "…", 740, 749, 756, 759, 766], "ζ = 1": [34, 91, 113, 120, 120, 130, 138, 138, 144, 147, 155, 160, 162, 164, 172, 180, "…", 737, 752, 753, 760, 764]}, "(0, 0, ζ)": {"ζ = 0": [0, 0, 0, 74, 78, 79, 92, 123, 129, 141, 160, 163, 169, 171, 173, 179, 182, "…", 737, 742, 758, 759, 770], "ζ = 1/4*": [22, 23, 53, 62, 66, 85, 100, 122, 129, 140, 153, 162, 163, 170, 174, "…", 736, 743, 755, 763, 769], "ζ = 1/2": [42, 44, 44, 47, 88, 100, 103, 106, 130, 136, 139, 161, 162, 171, 176, "…", 736, 744, 753, 765, 767]}}, "density_of_states": {"bin_width_cm-1": 40, "percent_of_modes": [0, 1, 3, 5, 6, 4, 5, 4, 6, 7, 8, 9, 8, 7, 8, 7, 5, 2, 4, 1]}, "mean_frequency_cm-1": 429, "mean_frequency_by_element_cm-1": {"Cu": 194, "Al": 418, "O": 493}, "debye_temperature_of_the_mean_frequency_K": 823, "widest_gap_cm-1": 7, "branch_groups": [{"branches": 120, "range_cm-1": [0, 715], "kinetic_energy_percent": {"O": 56, "Al": 29, "Cu": 15}}, {"branches": 6, "range_cm-1": [722, 770], "kinetic_energy_percent": {"O": 89, "Al": 10}}], "zero_point_energy_meV_per_atom": 79.8, "vibrational_free_energy_meV_per_atom": {"50 K": 80, "100 K": 79, "200 K": 74, "298 K": 62, "600 K": -6, "1000 K": -151}, "vibrational_entropy_J_per_K_mol_atoms": {"50 K": 0.5, "100 K": 2.4, "200 K": 8.2, "298 K": 14.2, "600 K": 28.4, "1000 K": 40.4}, "isochoric_heat_capacity_J_per_K_mol_atoms": {"50 K": 1.3, "100 K": 4.8, "200 K": 12.5, "298 K": 17.4, "600 K": 22.6, "1000 K": 24.0}, "isochoric_specific_heat_at_298_K_J_per_g_K": 0.67, "mean_on_site_force_constant_N_per_m": {"Cu": 182, "Al": 315, "O": 251}, "rms_displacement_along_one_axis_at_298_K_Å": {"Cu": 0.076, "Al": 0.063, "O": 0.069}, "rms_displacement_along_one_axis_at_0_K_Å": {"Cu": 0.041, "Al": 0.043, "O": 0.051}, "rms_displacement_by_axis_at_298_K_Å": {"Cu": {"a": 0.08, "b": 0.077, "c": 0.072}, "Al": {"a": 0.061, "b": 0.063, "c": 0.064}, "O": {"a": 0.068, "b": 0.069, "c": 0.069}}}, "measured": ["Measured on CuAl2O4 (Fd-3m): heat capacity 127.09 J/(mol K) (298 K).", "Measured on CuAl2O4 (Fd-3m): standard entropy 111.3 J/(mol K) (298 K)."], "structure": {"cell": {"a": 9.804, "b": 5.725, "c": 14.032, "beta": 91.02}, "sites": [["Cu", "2a", 0, 0, 0], ["Cu", "2a", 0.0028, 0, 0.2468], ["Cu", "2a", 0.0116, 0, 0.6228], ["Cu", "2a", 0.3395, 0, 0.2873], ["Cu", "2a", 0.3493, 0, 0.9203], ["Cu", "2a", 0.678, 0, 0.5845], ["Al", "2a", 0.1729, 0, 0.4582], ["Al", "2a", 0.3472, 0, 0.6677], ["Al", "2a", 0.5019, 0, 0.1228], ["Al", "2a", 0.6736, 0, 0.3374], ["Al", "2a", 0.6752, 0, 0.9593], ["Al", "2a", 0.8468, 0, 0.7947], ["Al", "4b", 0.0996, 0.2519, 0.7926], ["Al", "4b", 0.2521, 0.2476, 0.125], ["Al", "4b", 0.427, 0.2542, 0.4582], ["O", "2a", 0.0068, 0, 0.388], ["O", "2a", 0.0183, 0, 0.8557], ["O", "2a", 0.1785, 0, 0.7161], ["O", "2a", 0.1836, 0, 0.1976], ["O", "2a", 0.3302, 0, 0.0544], ["O", "2a", 0.3443, 0, 0.5349], ["O", "2a", 0.5019, 0, 0.3847], ["O", "2a", 0.5317, 0, 0.8676], ["O", "2a", 0.6715, 0, 0.2076], ["O", "2a", 0.6815, 0, 0.7245], ["O", "2a", 0.8186, 0, 0.0525], ["O", "2a", 0.8574, 0, 0.5316], ["O", "4b", 0.0869, 0.2268, 0.5327], ["O", "4b", 0.0957, 0.285, 0.0471], ["O", "4b", 0.2562, 0.283, 0.8745], ["O", "4b", 0.2602, 0.2408, 0.3841], ["O", "4b", 0.4145, 0.2259, 0.1971], ["O", "4b", 0.4317, 0.2555, 0.7152]], "relaxed_in": "r²SCAN", "starting_structure": "a calculated one from the Alexandria database"}, "ground_state": {"method": "r²SCAN", "program": "dft", "energy_above_hull_meV_per_atom": 68, "magnetic_order": "ferromagnetic", "kind_of_order_is_decided_in_this_method": false}, "notes_on_the_results": {"notes": ["The zone's boundary is listed only where a wave doubles the cell. The softest mode there has 43% of its kinetic energy on Cu, 38% on O and 18% on Al, and moves the atoms mostly along b. O moves furthest.", "It's calculated as a metal, without LO–TO splitting, so if the real crystal has a gap, the top of each band of modes may be too low.", "The forces are those of its calculated ferromagnetic order at 0 K.", "The remaining notes are on the crystal's structure and ground state.", "The crystal's relaxation began in space group P3m1 with 42 atoms in the primitive cell, and didn't keep that symmetry.", "The magnetic order is undecided, since the lowest states are too close to rank with confidence.", "The ground state's Fermi level lies about 0.9 eV below a gap of about 2.4 eV, with 6 holes between them for every 42 atoms."]}, "run_times": {"this_property": ["r²SCAN single point, 854 runs (spin-polarised): from 57 s (42 atoms, 128 k-points) to 19 min (84 atoms, 120 k-points) on 16 vCPUs, summing to 86 h.", "phonopy, phonon spectrum and thermal properties from given force constants (42 atoms): 4 s on 4 vCPUs (AMD EPYC).", "phonopy, phonon density of states from given force constants (42 atoms): 2 s on 4 vCPUs (AMD EPYC).", "phonopy, phonon dispersion from given force constants (42 atoms): 1 s on 4 vCPUs (AMD EPYC).", "Together these used 1371 vCPU-hours."]}}